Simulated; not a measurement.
{"formula": "U2CmO6", "space_group": "Cc", "property": "effective masses", "method": {"name": "r²SCAN+U without spin–orbit coupling or phonons, as the bare bands' conductivity masses, averaged over each edge's carriers at 300 K", "program": "The DFT code and BoltzTraP2 26.3.1"}, "notes": ["A carrier's mass is the harmonic mean over directions.", "The distance to the next band is the least at one k-point, among the states within 0.1 eV of the edge.", "A density-of-states mass is that of one band with both spins which would hold as many carriers.", "The moments are held in their order, which a real crystal may have lost at 300 K. Another order, even of nearly the same energy, can halve or double a heavy mass.", "Values are capped at 50 mₑ. A heavier mass is only rough, and the interpolation's noise can make it far too light.", "These masses can depend strongly on the U, and with the same U two codes differed by a quarter in one of our tests. Real carriers in such a crystal may hop as small polarons, which are left out.", "In reality an actinide's 5f bands are much changed by spin–orbit coupling and by correlation, which are left out, so the figures for any edge that is made of them are only a rough guide.", "Coordinates of k are in the reciprocal axes of the conventional cell.", "The remaining notes are on the crystal's structure and ground state.", "Nearly all the compounds of Cm from which the hull is built are copies of like elements' compounds, so a missing competing phase is likelier than usual.", "The ground state's moments on uranium are the spins alone, without the orbital moments that spin–orbit coupling brings. The real moments on uranium, and their order, may be quite different, or they may vanish.", "In our tests on UO₂, CeO₂ and CeF₃, the gap in r²SCAN+U was about 1 to 3 eV too narrow (against the measured gaps in Chen and Kaltsoyannis, J. Phys. Chem. C 126, 11426, 2022; Lukens et al., Chemical Science, 2023; and Itoh et al., Journal of Luminescence, 2009).", "With spin–orbit coupling a gap in r²SCAN+U is usually too narrow, so it needn't be nearer the real one than the gap without.", "r²SCAN+U can choose the wrong magnetic order, or give one to a crystal that really has none.", "With a U, an order of the f orbitals can distort a crystal far more than it really does."], "caution": "Some of these results are doubtful; see the notes after them.", "values": {"electron_mass_mₑ": 17, "electron_masses_by_direction_mₑ": {"along b": 6.9, "along c": 40, "normal to the bc plane": "over 50"}, "electron_density_of_states_mass_mₑ": 14, "effective_density_of_conduction_states_at_300_K_per_cm3": 1.3e+21, "conduction_bottom_at": "near k = (0.89, 0.48, −0.31)", "distance_to_the_next_conduction_band_of_its_spin_eV": 0.0, "distance_to_the_conduction_bottom_of_the_other_spin_eV": 0.39, "hole_mass_mₑ": 6.2, "hole_masses_by_direction_mₑ": {"along b": 3.2, "at 2° from c": 6.3, "at 2° from the normal to the bc plane": "over 50"}, "hole_density_of_states_mass_mₑ": 3.7, "effective_density_of_valence_states_at_300_K_per_cm3": 1.8e+20, "valence_top_at": "Γ", "distance_to_the_next_valence_band_of_its_spin_eV": 0.03, "distance_to_the_valence_top_of_the_other_spin_eV": 2.6}, "structure": {"cell": {"a": 19.622, "b": 3.907, "c": 6.81, "beta": 109.95}, "sites": [["U", "4a", 0, 0.2378, 0], ["U", "4a", 0.167, 0.2525, 0.5003], ["Cm", "4a", 0.3343, 0.2555, 0.0006], ["O", "4a", 0.05, 0.2688, 0.3832], ["O", "4a", 0.1291, 0.2217, 0.1294], ["O", "4a", 0.1979, 0.2763, 0.8657], ["O", "4a", 0.2801, 0.2385, 0.6144], ["O", "4a", 0.3792, 0.243, 0.3774], ["O", "4a", 0.4668, 0.2658, 0.1318]], "relaxed_in": "r²SCAN+U (U = 1 eV on uranium)", "starting_structure": "a guess, made by putting other elements into another crystal's structure, with its cell estimated from like compounds, by learned potentials and a fit to DFT's volumes"}, "ground_state": {"method": "r²SCAN+U", "program": "dft", "energy_above_hull_meV_per_atom": 11, "magnetic_order": "ferromagnetic", "kind_of_order_is_decided_in_this_method": false}, "notes_on_the_results": {"notes": ["Electrons, whose edge lies at a point near k = (0.89, 0.48, −0.31): 6.87 mₑ along b, 40.1 along c and 260 normal to the bc plane, with a harmonic mean of 17.2. Their density-of-states mass, that of one band with both spins which would hold as many carriers as all their valleys do, is 13.6 mₑ. At the edge's own wavevector, the next band of its spin lies 0.02 eV higher. Among the states within 0.1 eV of the edge, that vertical distance falls to zero. The other spin's edge lies about 0.39 eV higher.", "Holes, whose edge lies at Γ: 3.24 mₑ along b, 6.26 at 2° from c and 76 at 2° from the normal to the bc plane, with a harmonic mean of 6.23. Their density-of-states mass, that of one band with both spins which would hold as many carriers as all their valleys do, is 3.66 mₑ. At the edge's own wavevector, the next band of its spin lies 0.13 eV lower. Among the states within 0.1 eV of the edge, that vertical distance falls to about 0.03 eV. The other spin's edge lies about 2.60 eV lower.", "HSE06 puts the conduction bottom at zone-boundary point k = (0.5, 0.5, −0.5), so the electrons' masses may differ from these.", "The gap of these bands, 0.59 eV, is well under HSE06's, 1.56, so their edges may be other states than the real ones, or have other shapes.", "The remaining notes are on the crystal's structure and ground state.", "The crystal's relaxation began in space group P-3m1 with 9 atoms in the primitive cell, and didn't keep that symmetry.", "The magnetic order is undecided, since an order that lay near or below parallel spins in rougher runs has no final run on this structure."], "on_the_method": {"known_error": "We have no test on magnets or on bands as narrow as its electrons' and holes', whose masses depend strongly on the functional and the U, and whose real carriers often hop as small polarons."}}, "run_times": {"this_property": ["r²SCAN+U relaxation, unfinished (36 atoms, 80 k-points, spin-polarised): 5.0 h on 32 vCPUs (Intel Xeon).", "r²SCAN+U single point with band energies, 6 runs (18 atoms, 160 k-points, spin-polarised): from 6.6 min (bands at 1 k-point) to 14 min (bands at 298 k-points) on 16 vCPUs (Intel Xeon), summing to 55 min.", "BoltzTraP2, band interpolation and Boltzmann transport (18 atoms, 12 bands, 361 irreducible k-points): 7 s on 4 vCPUs (Intel Xeon).", "Together these used 175 vCPU-hours."]}}